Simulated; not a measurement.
{"formula": "Sr2Rh4GaAs3", "space_group": "P-4m2", "property": "plasma frequency and Fermi velocity", "method": {"name": "r²SCAN", "program": "The DFT code and BoltzTraP2 26.3.1", "known_error": "In our tests on 28 metals, its plasma frequencies missed the measured ones by 13% in the median and were mostly too high, most of all in the magnets Fe and FeSn, at 1.7 and 2.6 times the measured."}, "notes": ["BoltzTraP2 interpolated the bands from 276 irreducible k-points. The sums over the Fermi surface are at 300 K, without spin–orbit coupling. The plasma frequency is Drude's, unscreened. All electrons are taken to have one mean free path λ, which isn't calculated. Correlations that make electrons heavier are left out."], "values": {"plasma_frequency_eV": 3.47, "rms_fermi_velocity_1e5_m_per_s": 4.15, "resistivity_times_mean_free_path_1e-16_ohm_m2": 18.4, "lowest_plasma_frequency_eV": 2.71, "highest_plasma_frequency_eV": 3.8, "resistivity_times_mean_free_path_along_best_axis_1e-16_ohm_m2": 15.5, "resistivity_times_mean_free_path_along_worst_axis_1e-16_ohm_m2": 29.8}, "structure": {"cell": {"a": 4.252, "c": 10.264}, "sites": [["Sr", "2g", 0, 0.5, 0.2534], ["Rh", "1a", 0, 0, 0], ["Rh", "1b", 0.5, 0.5, 0], ["Rh", "2g", 0, 0.5, 0.6275], ["Ga", "1c", 0.5, 0.5, 0.5], ["As", "1d", 0, 0, 0.5], ["As", "2g", 0, 0.5, 0.8672]], "relaxed_in": "r²SCAN", "starting_structure": "a calculated one from the Alexandria database"}, "ground_state": {"method": "r²SCAN", "program": "dft", "energy_above_hull_meV_per_atom": 51, "magnetic_order": "none"}, "notes_on_the_results": {"notes": ["The plasma frequency is 3.80 eV in the ab plane and 2.71 along c, with a root mean square of 3.47. On their own k-mesh, these sums have 0.50 states per eV and atom at the Fermi level.", "The resistivity times λ is 15.5 × 10⁻¹⁶ Ω m² in the ab plane and 29.8 along c, with a harmonic mean of 18.4."]}, "run_times": {"this_property": ["r²SCAN single point with band energies (10 atoms, 256 k-points, bands at 50 k-points): 45 s on 4 vCPUs (Intel Xeon).", "r²SCAN single point with band energies, 4 runs (10 atoms, 256 k-points): from 10 s (bands at 126 k-points) to 51 s (bands at 320 k-points) on 16 vCPUs, summing to 2.0 min.", "BoltzTraP2, band interpolation and Boltzmann transport, 3 runs (10 atoms, 9 bands): from 4 s (50 irreducible k-points) to 6 s (276 irreducible k-points) on 4 vCPUs (AMD EPYC), summing to 15 s.", "Together these used 37 vCPU-minutes."]}}